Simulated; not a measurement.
{"formula": "Sr4Mg6F19", "space_group": "I23", "property": "lattice thermal conductivity", "of": {"temperature_K": 300}, "method": {"name": "the phonons' Boltzmann equation with three-phonon, four-phonon and isotope scattering but none by electrons, and wave-like tunnelling between branches, on forces from r²SCAN", "program": "The DFT code, phono3py 4.13 and FourPhonon 1.3, with our own scripts for the force constants and the isotopes' scattering", "known_error": "In our test on six metals, against the lattice's part in published calculations that have the electrons' scattering, three came within 15% and three were about 2 to 4 times too high, and four carbides and nitrides that we checked for their high values were 4 to 9 times too high. Our tests used an earlier version of our scripts."}, "notes": ["The crystal is taken as perfectly ordered, and any mixing of its elements on one kind of site, as in a solid solution, would usually lower the conductivity, and greatly if their masses differ widely.", "The conductivity is a mean over directions, for the perfect lattice as it is at 0 K, whether or not that survives to this temperature.", "The force constants were fitted to the forces in 50 randomly displaced supercells, without the long-range forces of Born charges, which need a gap.", "In r²SCAN the crystal has no gap, or one of under 0.1 eV. Heat that electrons carry, which is most of a good metal's, is left out, and so is their scattering of phonons. In our test, InAs, InSb and black phosphorus, whose calculated gaps are under 0.1 eV, came within 13% of their measured conductivities. Cu, TiC and θ-TaN came within 15% of the lattice's part in published calculations that have that scattering, but W was 4 times as high. Al was about 2 to 3.5 times as high as published even without it. TiN, HfN, TaC and NbC, which were checked for their high values, were 4 to 9 times as high as published lattice parts.", "The strongest bonds set the cubic forces' share, which says little of a loosely held atom.", "The carriers' medians are weighted by the heat that each mode carries, and that of the free path needn't be the product of the other two. These medians follow whichever modes still carry the heat, so more scattering can raise them.", "Branches are counted from the lowest at each wavevector.", "The phonons' mesh has 125 wavevectors, and a listed mode's share of the heat is that of all its equivalent wavevectors together. The modes nearest Γ also stand for the longer waves that the mesh misses, so their shares, and those of the lowest frequencies, depend on the mesh.", "Tunnelling between branches is in the conductivity, and is left out of the shares of the heat and of the medians.", "An element's sites are numbered in the order in which the structure lists them.", "The heat capacity and the diffusivity too are the vibrations' alone.", "The supercells' electrons are smeared by 0.2 eV, which weakens any anomaly that comes from the Fermi surface.", "Wavevectors q are in the reciprocal axes of the conventional cell."], "caution": "Some of these results are doubtful; see the notes after them.", "structure": {"cell": {"a": 9.152}, "sites": [["Sr", "8c", 0.1637, 0.1637, 0.1637], ["Mg", "12e", 0.1627, 0.5, 0], ["F", "2a", 0, 0, 0], ["F", "12d", 0.3523, 0, 0], ["F", "24f", 0.0338, 0.2888, 0.6719]], "relaxed_in": "r²SCAN", "starting_structure": "a calculated one from the Alexandria database"}, "values": {"conductivity_W_per_m_K": null, "isotopically_pure_conductivity_W_per_m_K": null, "conductivity_in_100_nm_grains_W_per_m_K": 1.1, "frequency_below_which_heat_is_carried_in_100_nm_grains_cm-1": {"50%": 49, "90%": 356}, "percent_of_heat_by_the_lowest_three_branches_in_100_nm_grains": 63, "lattice_thermal_diffusivity_mm2_per_s": null, "isochoric_heat_capacity_MJ_per_m3_K": 2.69, "heat_carriers": null, "frequency_below_which_heat_is_carried_cm-1": {"50%": 49, "90%": 343}, "percent_of_heat_by_frequency_cm-1": {"0 to 50": 57, "50 to 100": 14, "100 to 150": 4, "150 to 200": 4, "200 to 250": 3, "250 to 300": 4, "300 to 350": 5, "350 to 400": 6, "over 400": 4}, "percent_of_heat_by_branch": {"1": 18, "2": 36, "3": 12, "4": 1, "5": 0, "6": 1, "7 to 87": 32}, "modes_that_carry_the_most_heat": [{"branch": 2, "at": "q = (1/5, 1/5, 0)", "equivalent_wavevectors": 12, "frequency_cm-1": 33, "speed_km_per_s": 2.9, "lifetime_ps": 8.6, "percent_of_heat": 24.2}, {"branch": 3, "at": "q = (1/5, 1/5, 0)", "equivalent_wavevectors": 12, "frequency_cm-1": 48, "speed_km_per_s": 4.1, "lifetime_ps": 1.6, "percent_of_heat": 9.3}, {"branch": 1, "at": "q = (1/5, 1/5, 0)", "equivalent_wavevectors": 12, "frequency_cm-1": 27, "speed_km_per_s": 2.4, "lifetime_ps": 3.7, "percent_of_heat": 7.4}, {"branch": 2, "at": "q = (2/5, 1/5, 1/5)", "equivalent_wavevectors": 24, "frequency_cm-1": 50, "speed_km_per_s": 2.4, "lifetime_ps": 2.0, "percent_of_heat": 5.7}, {"branch": 1, "at": "q = (2/5, 1/5, 1/5)", "equivalent_wavevectors": 24, "frequency_cm-1": 49, "speed_km_per_s": 2.4, "lifetime_ps": 1.8, "percent_of_heat": 4.9}, {"branch": 2, "at": "q = (2/5, 0, 0)", "equivalent_wavevectors": 6, "frequency_cm-1": 38, "speed_km_per_s": 2.5, "lifetime_ps": 2.6, "percent_of_heat": 2.3}, {"branch": 1, "at": "q = (2/5, 0, 0)", "equivalent_wavevectors": 6, "frequency_cm-1": 38, "speed_km_per_s": 2.4, "lifetime_ps": 2.6, "percent_of_heat": 2.1}, {"branch": 3, "at": "q = (2/5, 0, 0)", "equivalent_wavevectors": 6, "frequency_cm-1": 67, "speed_km_per_s": 3.2, "lifetime_ps": 1.1, "percent_of_heat": 1.8}], "heat_capacity_weighted_anharmonic_linewidth_percent_of_frequency": 7.3, "that_linewidth_without_four_phonon_scattering_percent": 4.4, "cubic_forces_at_classical_thermal_displacements_percent_of_harmonic": 22, "four_phonon_percent_of_heat_carrying_phonons_scattering": null, "tunnelling_percent_of_conductivity": null}, "ground_state": {"method": "r²SCAN", "program": "dft", "energy_above_hull_meV_per_atom": 93, "magnetic_order": "none"}, "notes_on_the_results": {"notes": ["The isotopes' scattering is by Tamura's formula, with each atom's density of modes from our own sum over 11,494 wavevectors, in place of phono3py's widths. The Boltzmann equation's time includes two further solutions that were made as checks.", "The bulk crystal's conductivity isn't settled, since in the relaxation-time approximation it changes by 13% between a coarser mesh of phonons and this one. That goes for the figures that rest on it too, and the value in grains and the shares of the heat are only rough.", "The conductivity would be 7% higher without four-phonon scattering, and unchanged in the relaxation-time approximation.", "Our own correction for the longest sound waves, which phono3py's mesh samples poorly, gives 9% of the conductivity.", "The grains' walls are taken to scatter every phonon. The conductivity in grains includes 0.63 W/(m K) of tunnelling, which was calculated again with the walls' scattering added to the modes' widths.", "Tunnelling isn't calculated again for the mean values without four-phonon scattering and with one isotope of each element, but is held at 0.63 W/(m K).", "By the fitted force constants, the lowest optical mode at Γ is 76 cm⁻¹, with 81% of its kinetic energy on Sr and 13% on F; and the lowest mode of the waves that double the cell, at N, is 56 cm⁻¹, moving the atoms mostly across the wavevector, with 51% of its kinetic energy on F (35% on F3 and 15% on F2), 32% on Sr and 18% on Mg. A mode can be low because its atoms are heavy, so these shares needn't show which atom is held most loosely.", "At 300 K its phonons are strongly damped. Heat then also shifts their frequencies, which is left out, and can change the value by a third or more.", "A separate calculation of its harmonic spectrum, by frozen waves, found no imaginary mode at its own wavevectors.", "The remaining notes are on the crystal's structure and ground state.", "The ground state's Fermi level lies about 1.1 eV above a gap of about 7.7 eV, with 1 electron between them for every 29 atoms.", "In our runs, under 1% of the halogen-rich crystals that began from a measured structure were metals without moments. So the real crystal may distort, split its valences or take moments, and have a gap, though HSE06 seldom opened one in such a metal's own structure."]}, "run_times": {"this_property": ["Drawing of randomly displaced supercells: 4 s on 4 vCPUs (AMD EPYC).", "r²SCAN single point, 54 runs: from 24 s (87 atoms, 18 k-points) to 7.9 min (145 atoms, 36 k-points) on 16 vCPUs, summing to 80 min.", "phono3py and FourPhonon, phonon Boltzmann transport with three-phonon scattering and randomly sampled four-phonon processes, after a fit of force constants to given forces (29 atoms, 125 three-phonon q-points): 3.0 min on 16 vCPUs (AMD EPYC).", "Together these used 22 vCPU-hours."]}}